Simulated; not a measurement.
{"formula": "SnS", "space_group": "P2_12_12_1", "property": "effective masses", "method": {"name": "r²SCAN+rVV10 without spin–orbit coupling or phonons, as the bare bands' conductivity masses, averaged over each edge's carriers at 300 K", "program": "The DFT code and BoltzTraP2 26.3.1", "known_error": "In our tests against HSE06 with spin–orbit coupling, r²SCAN's mean masses were 8% off for the electrons of 12 semiconductors and 13% off for the holes of nine, which were mostly too light."}, "notes": ["A carrier's mass is the harmonic mean over directions.", "The distance to the next band is the least at one k-point, among the states within 0.1 eV of the edge.", "Spin–orbit coupling on its heavy atoms can change the masses markedly.", "Coordinates of k are in the reciprocal axes of the conventional cell.", "The remaining notes are on the crystal's structure and ground state.", "The gap in r²SCAN+rVV10 is typically 20 to 30% too narrow, by our tests."], "structure": {"cell": {"a": 5.95, "b": 6.033, "c": 11.292}, "sites": [["Sn", "4a", 0.2139, 0.0031, 0.0282], ["Sn", "4a", 0.2376, 0.4336, 0.7246], ["S", "4a", 0.146, 0.405, 0.9539], ["S", "4a", 0.163, 0.1452, 0.2512]], "relaxed_in": "r²SCAN+rVV10", "starting_structure": "a calculated one from the Alexandria database"}, "values": {"electron_mass_mₑ": 0.44, "electron_masses_by_direction_mₑ": {"along b": 0.33, "along c": 0.42, "along a": 0.67}, "electron_density_of_states_mass_mₑ": 1.1, "effective_density_of_conduction_states_at_300_K_per_cm3": 3e+19, "conduction_bottom_at": "near k = (0.41, 0.3, 0)", "distance_to_the_next_conduction_band_eV": 0.0, "hole_mass_mₑ": 0.75, "hole_masses_by_direction_mₑ": {"along c": 0.44, "along a": 1.0, "along b": 1.3}, "hole_density_of_states_mass_mₑ": 1.6, "effective_density_of_valence_states_at_300_K_per_cm3": 5e+19, "valence_top_at": "near k = (0.35, 0, 0)", "distance_to_the_next_valence_band_eV": 0.0}, "measured": ["Measured on SnS (orthorhombic, Pnma): electron mass 0.45 m_e (density-of-states).", "Measured on SnS (Pnma): electron mass 0.45 m_e (density-of-states, approximate).", "Measured on SnS (orthorhombic, Pnma): hole mass 0.95 m_e (density-of-states).", "Measured on SnS (orthorhombic, Pnma): hole mass 0.2 m_e (single crystal, in the basal plane, infrared free-carrier reflection)."], "ground_state": {"method": "r²SCAN+rVV10", "program": "dft", "energy_above_hull_meV_per_atom": 24, "magnetic_order": "none"}, "notes_on_the_results": {"notes": ["The remaining notes are on the crystal's structure and ground state.", "The crystal lies 24 meV per atom above another structure of this formula, a measured one (COD 8104281) in space group Pnma."]}, "run_times": {"this_property": ["r²SCAN+rVV10 single point with band energies, 6 runs (16 atoms, 24 k-points): from 9 s (bands at 36 k-points) to 68 s (bands at 320 k-points) on 16 vCPUs, summing to 4.5 min.", "r²SCAN+rVV10 single point with band energies (16 atoms, 24 k-points, bands at 2 k-points): 11 s on 4 vCPUs (AMD EPYC).", "BoltzTraP2, band interpolation and Boltzmann transport (16 atoms, 8 bands, 705 irreducible k-points): 13 s on 4 vCPUs (Intel Xeon).", "Together these used 74 vCPU-minutes."]}}